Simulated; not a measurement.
{"material": "amorphous Ge₃₆As₃₀Se₃₄", "family": "selector and phase-change alloys", "design": {"base": "Se", "second": "Ge", "second_percent": 36, "third": "As", "third_percent": 30, "fourth": null, "fourth_percent": 0}, "nominal_atomic_percent": {"As": 30.0, "Ge": 36.0, "Se": 34.0}, "method": "One cell of this glass, which learned potentials quenched from the melt and DFT then relaxed. One cell's values scatter about the glass's. The melts were cooled under a load, which was chosen to bring six trial glasses near their measured densities. So fast a quench leaves more disorder than a real glass has, and the composition may really crystallise or unmix. VASP then calculated the cells in r²SCAN+rVV10 at one k-point, without spin. A cell counts as relaxed if no force is over 0.15 eV/Å. A learned potential proposes how the ions follow a strain or a field, and directions in which it slides are pinned. That can leave one cell's modulus a fifth too high. The moduli are Voigt's averages, an upper bound. Neighbours are counted within 0.4 Å of the sum of their covalent radii but not across four-membered rings, and their means are over the atoms. The mean bond length averages each kind of bond's median. The formation energy is from the elements' crystals and molecules, whose runs had their own cutoff and k-meshes, with no correction. The electrons' responses are plain r²SCAN's. The spectrum is of independent electrons on a finer mesh, with the empty bands raised by HSE06's shift. Tauc's line is fitted where α is 100,000 to 400,000 per cm. The index is at 1550 nm, from that spectrum alone. The index leaves out the defects' absorption, below the Tauc gap or under 0.25 eV in r²SCAN. A nearly gapless cell's index can be a fifth from the others'.", "check_against_measurements": {"summary": "Against measurements on chalcogenide films and glasses, this method's mean error, and its root-mean-square error in a change, were: density 3% low and 4% (32 cases, and 1 with no value); Young's modulus 14% low and 20% (32 cases); index 7% high and 11% (18 cases); dielectric constant κ 4% high and 24% (8 cases, and 2 with no value); Tauc gap 22% low and 29% (27 cases). Over amorphous materials of all sorts, they were 1% high and 2% for 50 bond lengths, and 1% high and 13% for 53 coordination numbers. Between like materials the Tauc gap did no better than predicting no change. There were too few cases to judge dielectric constant κ. No formation energy or thermal conductivity was compared.", "properties": {"density": {"bar": "met", "least_change_taken_as_resolved": "10%"}, "Young's modulus": {"bar": "missed, with an error in a change of 20%, against a bar of 13% and 44% for predicting no change", "least_change_taken_as_resolved": "22%"}, "refractive index": {"bar": "missed, with an error in a change of 11%, against a bar of 3.5% and 22% for predicting no change", "least_change_taken_as_resolved": "13%"}, "mean bond length": {"bar": "missed, with an error in a change of 2.7% among films, against a bar of 2% and 22% for predicting no change", "least_change_taken_as_resolved": "4%"}, "mean coordination number": {"bar": "missed, with an error in a change of 13% (15% among films), against a bar of 10% and 69% for predicting no change", "least_change_taken_as_resolved": "17%"}}, "failed": {"Tauc gap, between like materials": "an error in a change of 29%, against a bar of 9% and 24% for predicting no change"}}, "atoms_in_the_cell": {"As": 30, "Ge": 36, "Se": 34}, "density_g_per_cm3": 4.887, "youngs_modulus_gpa": 36.571, "mean_coordination": 3.0, "mean_bond_length_angstrom": 2.464, "formation_energy_ev_per_atom": -0.049, "bulk_modulus_gpa": 25.721, "shear_modulus_gpa": 14.478, "failures": [], "structure_from_the_learned_potential": {"cubic_cell_side_angstrom": 13.707, "positions_angstrom": {"As": [[10.935, 6.387, 13.455], [8.153, 7.912, 1.636], [11.972, 6.65, 11.263], [13.091, 6.703, 0.891], [1.405, 9.207, 7.348], [1.363, 11.658, 7.089], [1.641, 7.958, 5.217], [10.037, 0.678, 5.39], [5.172, 6.469, 9.73], [9.833, 7.563, 3.451], [11.413, 10.214, 0.983], [9.251, 9.611, 11.62], [13.243, 10.433, 12.471], [7.079, 7.849, 6.58], [12.365, 1.064, 8.409], [13.136, 12.986, 4.131], [2.836, 5.94, 10.466], [10.934, 13.069, 7.321], [2.619, 0.224, 4.029], [9.981, 11.063, 2.803], [13.675, 4.539, 9.31], [0.323, 10.962, 10.037], [9.851, 5.111, 2.89], [0.87, 0.958, 7.27], [8.309, 9.154, 8.301], [0.889, 11.282, 3.029], [0.55, 1.392, 4.818], [8.101, 7.803, 10.352], [2.538, 11.626, 4.871], [4.812, 7.103, 7.329]], "Ge": [[0.732, 8.388, 13.311], [7.169, 5.062, 1.087], [9.998, 6.298, 9.87], [3.761, 9.271, 7.921], [6.393, 12.152, 12.369], [11.278, 3.246, 5.246], [12.741, 11.839, 6.241], [11.927, 0.855, 13.375], [4.477, 1.0, 5.372], [6.921, 0.696, 8.242], [4.891, 2.402, 13.028], [1.016, 3.225, 1.743], [4.597, 3.43, 5.814], [0.337, 3.114, 11.374], [10.864, 13.27, 3.312], [13.569, 9.257, 4.054], [13.345, 7.309, 8.368], [7.766, 13.459, 5.869], [5.052, 11.149, 6.949], [7.9, 12.295, 2.098], [1.566, 3.238, 7.985], [11.598, 9.092, 11.212], [6.41, 9.923, 5.349], [3.841, 4.69, 2.476], [5.303, 4.002, 9.347], [12.02, 8.299, 2.4], [0.968, 0.676, 11.599], [11.478, 4.108, 7.944], [9.81, 8.581, 0.03], [6.435, 10.595, 8.904], [4.407, 13.623, 12.803], [6.885, 10.045, 1.764], [8.376, 2.985, 12.356], [3.251, 10.573, 13.258], [3.742, 4.659, 12.493], [12.967, 13.214, 10.282]], "Se": [[10.917, 6.633, 7.671], [8.314, 12.876, 13.462], [12.154, 4.655, 3.302], [5.851, 9.854, 13.218], [11.033, 13.07, 11.694], [11.888, 3.045, 12.402], [6.342, 2.365, 10.838], [6.321, 0.364, 4.039], [8.434, 11.178, 5.361], [13.702, 6.425, 6.048], [5.555, 4.813, 4.101], [10.678, 1.294, 1.67], [4.564, 9.726, 10.155], [2.525, 4.518, 6.249], [7.807, 5.369, 12.468], [0.465, 0.229, 0.178], [5.196, 9.448, 3.354], [12.063, 9.956, 9.043], [1.394, 4.463, 13.133], [2.354, 8.986, 1.249], [3.47, 2.457, 1.803], [4.716, 6.009, 0.645], [3.333, 2.622, 9.492], [3.688, 12.541, 1.04], [6.483, 3.569, 7.3], [2.903, 13.197, 10.962], [4.579, 13.556, 7.554], [1.678, 5.389, 2.885], [6.821, 2.487, 0.729], [1.882, 8.019, 11.167], [9.055, 4.219, 4.968], [7.394, 12.404, 10.104], [11.874, 9.747, 5.67], [9.556, 3.994, 9.52]]}}, "structure_relaxed_by_dft": {"cubic_cell_side_angstrom": 13.688, "positions_angstrom": {"As": [[10.953, 6.361, 13.362], [8.224, 7.942, 1.445], [12.033, 6.604, 11.181], [13.077, 6.528, 0.917], [1.552, 9.132, 7.27], [1.369, 11.608, 7.076], [1.642, 7.969, 5.096], [9.856, 0.72, 5.627], [5.246, 6.523, 9.762], [9.873, 7.593, 3.315], [11.498, 10.23, 0.872], [9.363, 9.659, 11.475], [13.189, 10.252, 12.682], [7.273, 7.539, 6.639], [12.248, 1.124, 8.423], [13.093, 13.091, 4.054], [2.886, 5.972, 10.54], [10.922, 13.007, 7.366], [2.634, 0.295, 4.1], [9.502, 11.287, 2.936], [13.587, 4.453, 9.442], [0.381, 11.141, 9.637], [9.877, 5.11, 2.781], [0.828, 0.946, 7.388], [8.349, 9.15, 8.193], [0.888, 11.337, 2.823], [0.545, 1.457, 4.952], [8.153, 7.871, 10.289], [2.566, 11.612, 4.604], [4.945, 6.951, 7.314]], "Ge": [[0.729, 8.234, 13.391], [7.162, 5.163, 1.08], [10.015, 6.282, 9.825], [3.973, 9.242, 7.59], [6.385, 12.113, 12.289], [11.272, 3.183, 5.191], [12.763, 11.889, 6.148], [11.842, 0.774, 13.439], [4.411, 1.062, 5.614], [6.838, 0.825, 8.433], [4.887, 2.381, 13.183], [0.999, 3.132, 1.747], [4.499, 3.512, 5.871], [0.282, 3.008, 11.428], [10.691, 13.375, 3.503], [13.617, 9.332, 3.927], [13.305, 7.305, 8.21], [7.667, 13.249, 6.082], [5.069, 11.214, 6.442], [7.306, 12.426, 2.124], [1.563, 3.231, 8.132], [11.711, 9.043, 11.11], [6.434, 9.511, 5.28], [3.853, 4.666, 2.468], [5.357, 4.041, 9.366], [12.097, 8.287, 2.295], [0.943, 0.617, 11.648], [11.438, 3.916, 7.986], [9.914, 8.62, 13.586], [6.403, 10.665, 8.553], [4.439, 13.611, 12.823], [6.791, 9.979, 1.687], [8.419, 2.999, 12.316], [3.154, 10.579, 13.324], [3.732, 4.57, 12.484], [12.925, 13.228, 10.235]], "Se": [[10.88, 6.573, 7.61], [8.26, 12.694, 13.527], [12.143, 4.597, 3.258], [5.724, 9.799, 13.094], [10.998, 13.031, 11.662], [11.848, 2.997, 12.536], [6.364, 2.356, 10.833], [6.438, 0.835, 4.414], [8.514, 10.967, 5.159], [13.468, 6.609, 5.834], [5.489, 4.878, 4.153], [10.48, 1.279, 1.664], [4.565, 9.81, 9.873], [2.53, 4.694, 6.55], [7.767, 5.387, 12.409], [0.402, 0.131, 0.24], [5.328, 8.827, 3.253], [12.152, 9.847, 8.899], [1.377, 4.398, 13.142], [2.272, 9.017, 1.406], [3.527, 2.404, 1.769], [4.657, 6.021, 0.625], [3.29, 2.808, 9.762], [3.748, 12.562, 1.117], [6.472, 3.56, 7.297], [2.912, 13.167, 11.017], [4.5, 0.261, 7.853], [1.684, 5.196, 3.042], [6.882, 2.512, 0.791], [2.261, 8.112, 11.446], [9.058, 4.158, 4.849], [7.374, 12.361, 10.048], [11.835, 9.859, 5.428], [9.507, 3.956, 9.562]]}}, "run_times": ["melt and quench on a learned NEP in LAMMPS, and an anneal on PET-MAD-S 1.6, 6 runs (100 atoms): 741 to 915 s each on 4 vCPUs (AMD EPYC, Intel Xeon).", "r²SCAN+rVV10 relaxation in VASP, 6 runs (100 atoms): 233 to 1,637 s each on 16 vCPUs (AMD EPYC, Intel Xeon).", "r²SCAN response to a field in VASP, 4 runs (100 atoms): 1,227 to 3,155 s each on 16 vCPUs (AMD EPYC).", "r²SCAN+rVV10 force constants in VASP, 4 runs (100 atoms): 338 to 787 s each on 16 vCPUs (AMD EPYC, Intel Xeon).", "r²SCAN+rVV10 elastic constants in VASP, 6 runs (100 atoms): 703 to 1,088 s each on 16 vCPUs (AMD EPYC, Intel Xeon).", "HSE06 levels in VASP, 4 runs (100 atoms): 101 to 153 s each on 16 vCPUs (AMD EPYC, Intel Xeon).", "r²SCAN optical spectrum in VASP, 4 runs (100 atoms): 198 to 385 s each on 16 vCPUs (AMD EPYC)."]}